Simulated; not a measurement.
{"formula": "RuIrP", "space_group": "F-43m", "property": "orbital make-up of the electronic states", "method": {"name": "r²SCAN, with Löwdin's projections of the states", "program": "our DFT code", "known_error": "In our tests on 61 crystals, our DFT code and VASP agreed within 0.05 eV on a centre and 1 point on a share nine times in ten, but another choice of orbitals often changes a share by 10 to 60% of itself, and typically moves a centre by 0.1 eV, or by 0.3 for an early metal's d and 0.7 for a metal's p."}, "notes": ["Our DFT code projects the states on free atoms' orbitals, made orthogonal by Löwdin's method, and our own script averages over energy, so counts and shares are approximate.", "A shell's centre is the mean energy of the middle 80% of its filled states, over all its element's atoms, and its marks are the means around their 10% and 90% points. Its count includes its share of the bonds, so a formally empty shell has one too.", "Energies are from the Fermi level, and states are counted down to −12 eV, or −17 for P 3p. A shell may have gaps between its marks, so its centre is a mean and needn't be a level. Weight in a distant band can pull a mark far out, and the centre too.", "Densities of states are of both spins, and are converged to about 5%, except beside narrow peaks and in dips. Those at the Fermi level are averaged over about 0.1 eV, so beside a steep edge they take in its tail.", "The rest of the states lies in shells that aren't named, such as most elements' outer s, or in no orbital, as between the atoms. Most metals' empty p shells aren't projected on, so their neighbours' counts and shares take in part of that weight.", "These states are calculated without spin–orbit coupling, which would split Ir 5d."], "values": {"filled_shells": {"Ru 4d": {"electrons_per_atom": 7.3, "centre_eV": -2.53, "lower_mark_eV": -6.0, "upper_mark_eV": -0.4}, "Ir 5d": {"electrons_per_atom": 7.9, "centre_eV": -3.24, "lower_mark_eV": -6.3, "upper_mark_eV": -0.8}, "P 3p": {"electrons_per_atom": 3.3, "centre_eV": -6.05, "lower_mark_eV": -7.6, "upper_mark_eV": -2.8}}, "states_at_the_fermi_level_per_eV_per_atom": 0.81, "mean_states_per_eV_per_atom_in_ranges_from_the_fermi_level": {"−1.5 to 0 eV": 1.04, "−0.3 to 0 eV": 1.08, "0 to 0.3 eV": 0.69, "0 to 1.5 eV": 0.34}, "shares_at_the_fermi_level_percent": {"Ru 4d": 54, "Ir 5d": 31, "P 3p": 6, "the rest": 10}, "states_at_the_fermi_level_per_eV_per_atom_of_its_element": {"Ru 4d": 1.31, "Ir 5d": 0.76, "P 3p": 0.14}}, "structure": {"cell": {"a": 5.528}, "sites": [["Ru", "4a", 0, 0, 0], ["Ir", "4b", 0.5, 0.5, 0.5], ["P", "4c", 0.25, 0.25, 0.25]], "relaxed_in": "r²SCAN", "starting_structure": "a calculated one from the Alexandria database"}, "ground_state": {"method": "r²SCAN", "program": "our DFT code", "energy_above_hull_meV_per_atom": 50, "magnetic_order": "none"}, "notes_on_the_results": {"notes": ["Within 1.5 eV of the Fermi level the density of states, per eV and atom and averaged over about 0.1 eV, is highest (1.30) at −1.35 eV. It stays above half of that from −2.53 to +0.18 eV, which reaches beyond those 1.5 eV. Within 1.5 eV of the Fermi level it is lowest (0.16) at the upper end of that range."]}, "run_times": {"this_property": ["Our DFT code, r²SCAN single point with density of states (3 atoms, 11×11×11 k-mesh, 21×21×21 k-mesh for the density of states): 12 s on 4 vCPUs (AMD EPYC)."]}}